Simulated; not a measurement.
{"formula": "Sc3AgAl3Si2", "space_group": "P-62m", "property": "surface energy and work function", "of": {"face": "(1 1 -2 0)", "terminations": ["Al, with 2 Sc at 0.26 Å beneath it as cut", "2 Al, with AgSi2 at 0.83 Å beneath it as cut"]}, "method": {"name": "r²SCAN on a slab", "program": "dft", "known_error": "In our r²SCAN tests, work functions were 0.2 eV too low on average and up to 0.7 (37 faces of 16 crystals), and five elements' mean surface energies within 21% of measurement; compounds' are untested."}, "notes": ["The surface stress is rough: in our test on one face of a metal, it went from 0.8 to 1.9 N/m with the mesh and the thickness.", "The slab's two sides differ, so its energy and stress are their means, and any pair of numbers is in the order of the terminations.", "The slab is bare and stoichiometric. A learned potential (PET-OMat) chose its cut and starting positions, from which r²SCAN relaxed it, with its middle held. A reconstruction may have been missed, and no other thickness was tried."], "structure": {"cell": {"a": 6.679, "c": 4.073}, "sites": [["Sc", "3f", 0.4212, 0, 0], ["Ag", "1a", 0, 0, 0], ["Al", "3g", 0.7506, 0, 0.5], ["Si", "2d", "1/3", "2/3", 0.5]], "relaxed_in": "r²SCAN", "starting_structure": "a guess, made by putting other elements into another crystal's structure, and relaxing or resizing it with learned potentials", "slab": {"atoms": 36, "thickness_A": 13.4, "surface_cell": {"a": 4.07, "b": 11.57, "gamma": 90.0}}}, "values": {"mean_surface_energy_J_per_m2": 1.39, "work_function_eV": [3.16, 4.21], "mean_tensile_surface_stress_averaged_over_directions_N_per_m": 1.0, "outer_atoms_move_out_from_slab_middle_A": [{"Al": 0.0}, {"Al": -0.17}]}, "ground_state": {"method": "r²SCAN", "program": "dft", "energy_above_hull_meV_per_atom": 13, "magnetic_order": "none"}, "notes_on_the_results": {"notes": ["The cut breaks 21.2 Sc–Al (3.00 to 3.19 Å), 8.5 Al–Si (2.55 Å), 8.5 Sc–Sc (3.46 Å), 8.5 Sc–Si (2.85 Å) and 2.1 Sc–Ag (2.81 Å) bonds per nm², for the two new faces together.", "Another cut of this face gives 1.27 J/m², as the mean of its two sides."]}, "run_times": {"this_property": ["The learned potential PET-OMat, first guess at the structure, which DFT may not use (9 atoms): 6 s on 4 vCPUs (AMD EPYC).", "The learned potential PET-OMat, screening and relaxations of candidate slabs, 3 runs (at most 112 atoms): from 53 s (1 face) to 2.4 min (11 faces) on 16 vCPUs, summing to 4.5 min.", "r²SCAN relaxation in a fixed cell, 6 runs (cell with vacuum): from 51 s (27 atoms, 54 k-points, 4 steps) to 2.0 min (54 atoms, 27 k-points, 5 steps) on 16 vCPUs (Intel Xeon), summing to 7.1 min.", "r²SCAN single point, 7 runs: from 38 s (36 atoms, 49 k-points, cell with vacuum) to 2.2 min (54 atoms, 70 k-points, cell with vacuum) on 16 vCPUs (Intel Xeon), summing to 8.1 min.", "r²SCAN single point, 3 runs (9 atoms): from 53 s (1,400 k-points) to 2.1 min (1,512 k-points) on 4 vCPUs (Intel Xeon), summing to 4.9 min.", "Together these used 5.6 vCPU-hours.", "These runs were for 6 cuts of its faces together."]}}